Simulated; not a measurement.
{"formula": "Mg5Rh4Pt", "space_group": "P4/mmm", "property": "plasma frequency and Fermi velocity", "method": {"name": "r²SCAN", "program": "The DFT code and BoltzTraP2 26.3.1", "known_error": "In our tests on 28 metals, its plasma frequencies missed the measured ones by 13% in the median and were mostly too high, most of all in the magnets Fe and FeSn, at 1.7 and 2.6 times the measured."}, "notes": ["BoltzTraP2 interpolated the bands from 144 irreducible k-points. The sums over the Fermi surface are at 300 K, without spin–orbit coupling. The plasma frequency is Drude's, unscreened. All electrons are taken to have one mean free path λ, which isn't calculated. Correlations that make electrons heavier are left out."], "structure": {"cell": {"a": 3.096, "c": 15.499}, "sites": [["Mg", "1a", 0, 0, 0], ["Mg", "2g", 0, 0, 0.198], ["Mg", "2g", 0, 0, 0.3958], ["Rh", "2h", 0.5, 0.5, 0.099], ["Rh", "2h", 0.5, 0.5, 0.2975], ["Pt", "1d", 0.5, 0.5, 0.5]], "relaxed_in": "r²SCAN", "starting_structure": "a calculated one from the Alexandria database"}, "values": {"plasma_frequency_eV": 6.04, "rms_fermi_velocity_1e5_m_per_s": 7.38, "resistivity_times_mean_free_path_1e-16_ohm_m2": 10.2, "lowest_plasma_frequency_eV": 4.8, "highest_plasma_frequency_eV": 6.57, "resistivity_times_mean_free_path_along_best_axis_1e-16_ohm_m2": 8.39, "resistivity_times_mean_free_path_along_worst_axis_1e-16_ohm_m2": 18.0}, "ground_state": {"method": "r²SCAN", "program": "dft", "energy_above_hull_meV_per_atom": 12, "magnetic_order": "none"}, "notes_on_the_results": {"notes": ["The plasma frequency is 6.57 eV in the ab plane and 4.80 along c, with a root mean square of 6.04. On their own k-mesh, these sums have 0.38 states per eV and atom at the Fermi level.", "The resistivity times λ is 8.39 × 10⁻¹⁶ Ω m² in the ab plane and 18.0 along c, with a harmonic mean of 10.2."]}, "run_times": {"this_property": ["r²SCAN single point with band energies (10 atoms, 324 k-points, bands at 63 k-points): 15 s on 4 vCPUs (AMD EPYC).", "r²SCAN single point with band energies, 2 runs (10 atoms, 324 k-points): 7 s (bands at 144 k-points) and 16 s (bands at 320 k-points) on 16 vCPUs (AMD EPYC).", "BoltzTraP2, band interpolation and Boltzmann transport, 2 runs (10 atoms, 12 bands): 13 s (63 irreducible k-points) and 14 s (144 irreducible k-points) on 4 vCPUs (AMD EPYC).", "Together these used 8.9 vCPU-minutes."]}}